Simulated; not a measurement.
{"step": "Al(CH3CH(CH2)CH3)(EtCp)* → Al(CH3CH(CH2)CH3)* + (EtCp)*", "abbreviations": {"CH3CH(CH2)CH3": "isobutyl, C4H9", "EtCp": "ethylcyclopentadienyl, C7H9"}, "face": "Ni₂Al₃(10-11)", "about": "Part of a network of reactions for the thermal atomic layer deposition of Ni2Al3 on itself. The slab was cut from the crystal at rev-vdW-DF2's lattice (a = 4.023, c = 4.895 Å), and is 8.5 Å thick, with its lowest 56% of atoms held and Al outermost. In rev-vdW-DF2 it had the lowest surface energy of 27 endings of 9 low-index faces that aren't polar, each in its smallest cell, at chemical potentials midway between those of the film's equilibria with its two neighbouring solids. In rev-vdW-DF2's tests of this slab with Cl, CO and an adatom, a finer k-mesh than the energies' moved an energy of adsorption by up to 0.01 eV (0.9%), a wider cell (where the site was the same) by 0.01 eV (0.9%), and more held layers by 0.04 eV (2.9%), where the percentages are of those energies' mean size.", "method": "Plane-wave PAW DFT in our DFT code. rev-vdW-DF2 made the structures and vibrations, from starts that learned potentials proposed, and r²SCAN+rVV10, optB88-vdW and RPBE are single points on those structures. optB88-vdW is close kin to rev-vdW-DF2, so their agreement shows little, and RPBE has no dispersion, so it binds large fragments too weakly. A star marks what is adsorbed. Each fragment is alone in its cell on a clean face, where a film that grows is crowded and rough. Energies are electronic, with no zero-point energy unless they say so. The slab is Al96Ni48, with its lowest 80 atoms held, in a cell of 1.93 nm² by 27.5 Å, with a dipole correction. Its k-mesh is 2×2 shifted for structures and 3×3 for energies, which are extrapolated from a Gaussian smearing of 0.2 eV. Each energy had a search for lower electronic states. rev-vdW-DF2's also tested for a magnet, and the other methods have spin only where it found one. Wavenumbers are with the slab held still, so by the reduced mass the stretch of a bond to one of its atoms is too low, by up to about half where that atom is much the lighter. Reactants and products are each at their lowest found, and apart, from runs that aren't among those timed here. Atoms count as bonded within 1.22 times the sum of their covalent radii plus 0.1 Å, and hollows of different stacking aren't told apart.", "search": "The learned potential PET-MAD began 32 scans, and refined the lowest, which it also tried at 24 other places. Another learned potential climbed from 32 copies of the lowest tops. DFT tried 4 of the lowest paths, and a lower one may exist. Moves between sites and conformers are taken to be faster than the step. One calculator jumped between all these structures, which is the likely cause of any warning on its trajectory's energy.", "known_errors": ["Against 15 barriers of small molecules on Ru, Rh, Ir and NiAl, derived from measurements (three are those of functionals that match molecular beams, one of them RPBE), the mean absolute error was 0.41 eV (46% of the mean size) in rev-vdW-DF2, 0.50 (55%) in r²SCAN+rVV10, 0.35 (39%) in optB88-vdW and 0.16 (18%) in RPBE. On average rev-vdW-DF2 put the 7 from the gas 0.56 eV (77%) too low, the 5 splittings on the surface 0.29 eV (31%) too low and the 3 recombinations 0.28 eV (22%) too high. In rev-vdW-DF2, 29 differences between them of over 0.2 eV (0.87 on average) were 58% off, and 86% had the right sign. So rev-vdW-DF2 missed our pass mark (0.2 eV and 25%, with differences under 50% off and 85% right in sign). RPBE met it. Trends between faces are barely tested. No measured case had a halogen, a precursor or a large ligand, or was on Mo or a silicide.", "In all 26 whole reactions that were checked against tabulated enthalpies (of metal halides, carbonyls and RuO₄), all four methods put the way from the gaseous precursor to the film too far uphill, by a mean 1.6 to 1.9 eV a molecule (47% to 57% of the mean size). Their spread doesn't show this error, and how it's shared among the steps is unknown.", "A random 162 steps were searched again on PET-MAD alone, about three times as hard and from another seed. In rev-vdW-DF2 its top was over 0.1 eV lower (about 14% of a typical barrier) in 24, and that much higher in 11. Only 10 of the lower ones were converged saddles that lead to the products, and those were at most 0.5 eV lower.", "As a test of the program alone, VASP made r²SCAN+rVV10 single points on the same structures for 1099 steps of smaller fragments without spin. Its barriers differed from our DFT code's by a mean 0.004 eV (0.6% of their mean size), and by at most 0.03."], "outcome": "On the lowest proposed path DFT found no saddle, and its start relaxed straight to the products. The top is no stationary point: DFT relaxed it with its reacting coordinates held where PET-MAD's path was highest, and with springs on any other bond within the adsorbate that was about to part.", "top_above_the_reactants_eV": {"rev-vdW-DF2": 0.16, "r²SCAN+rVV10": 0.13, "optB88-vdW": 0.18, "RPBE": 0.03, "range": "0.15 eV, 120% of their mean size (0.05 eV without RPBE)"}, "reaction_energy_eV": {"rev-vdW-DF2": -0.89, "r²SCAN+rVV10": -0.96, "optB88-vdW": -0.9, "RPBE": -1.03, "range": "0.14 eV, 15% of their mean size (0.07 eV without RPBE)", "signs": "agree"}, "rates": {"about": "By transition-state theory, at kT/h over the highest in free energy of the top and the two sides, with no tunnelling, diffusion or count of equivalent paths. Where two fragments meet, a constant is per site, and is to be multiplied by both coverages. The adsorbate's atoms vibrate harmonically on a rigid slab, with imaginary modes and those under 50 cm⁻¹ raised to that, which understates the entropy of what is loosely bound.", "°C": [200, 300, 400], "forward": {"rev-vdW-DF2_zero_point_change_to_the_top_eV": 0.04, "rev-vdW-DF2_prefactor_over_the_top_at_300_°C_per_s": "1.0e+13", "log10_rate_constant_per_s": {"rev-vdW-DF2": [10.9, 11.3, 11.6], "r²SCAN+rVV10": [11.2, 11.6, 11.8], "optB88-vdW": [10.7, 11.1, 11.4], "RPBE": [12.3, 12.4, 12.5], "range": [1.6, 1.3, 1.1], "range_without_RPBE": [0.5, 0.5, 0.4]}}, "backward": {"rev-vdW-DF2_zero_point_change_to_the_top_eV": 0.0, "rev-vdW-DF2_prefactor_over_the_top_at_300_°C_per_s": "2.7e+13", "log10_rate_constant_per_s": {"rev-vdW-DF2": [2.2, 4.2, 5.6], "r²SCAN+rVV10": [1.8, 3.8, 5.3], "optB88-vdW": [1.9, 4.0, 5.4], "RPBE": [2.1, 4.1, 5.5], "range": [0.4, 0.4, 0.3], "range_without_RPBE": [0.4, 0.4, 0.3]}}}, "in_rev-vdW-DF2": {"apart": {"Al(CH3CH(CH2)CH3)(EtCp)*": "Al to 4 Al; C to 1 Al (×3)", "Al(CH3CH(CH2)CH3)*": "Al to 4 Al", "(EtCp)*": "C to 1 Al (×3)"}, "along_the_path": {"top": {"eV_against_the_top_on_the_structures_mesh": 0.0, "parting_Al1–C23_Å": 2.34, "bonded": "Al to 3 Al; C to 1 Al (×2)"}, "after": {"eV_against_the_top_on_the_structures_mesh": -0.42, "parting_Al1–C23_Å": 3.34, "bonded": "Al to 4 Al; C to 1 Al (×2)"}}, "at_the_top": {"bonds_to_the_slab_Å": {"Al1–Al(s)": [2.54, 2.59, 3.16], "C27–Al(s)": [2.24], "C29–Al(s)": [2.4]}, "own_bonds_Å": {"Al1–C2": 2.0, "C2–C5": 1.54, "C5–C7": 1.53, "C5–C11": 1.53, "C15–C19": 1.53, "C19–C22": 1.5, "Al1–C23": 2.34, "C22–C23": 1.43, "C23–C25": 1.42, "C25–C27": 1.43, "C22–C29": 1.41, "C27–C29": 1.48}, "bader_charge_e": "not given, as its basins were doubtful", "work_function_eV": {"clean": 3.88, "with_it": 3.55}, "largest_move_of_a_slab_atom_Å": 0.34, "wavenumbers_cm-1": "31 40 46 56 62 67 75 104 114 127 145 157 180 204 221 228 241 251 273 306 353 381 413 415 571 578 608 618 622 642 697 742 755 798 805 843 898 902 924 940 949 974 985 1004 1038 1043 1045 1050 1141 1148 1150 1186 1198 1242 1292 1294 1298 1301 1335 1340 1357 1359 1380 1382 1400 1424 1431 1438 1444 1447 1449 1461 2864 2865 2881 2890 2913 2919 2926 2928 2941 2984 2989 2991 2995 3000 3011 3060 3094 3116", "structure_Å": "Al1 0.00 0.00 2.09; C2 -1.23 -0.59 3.54; H3 -1.98 -1.26 3.06; H4 -0.65 -1.25 4.22; C5 -1.97 0.47 4.36; H6 -1.23 1.12 4.87; C7 -2.82 1.37 3.46; H8 -3.55 0.77 2.89; H9 -2.20 1.92 2.72; H10 -3.39 2.12 4.03; C11 -2.85 -0.18 5.44; H12 -3.38 0.58 6.04; H13 -3.60 -0.83 4.97; H14 -2.24 -0.80 6.11; C15 0.76 3.55 3.87; H16 0.09 3.27 3.04; H17 0.62 4.62 4.07; H18 0.44 2.99 4.76; C19 2.21 3.26 3.51; H20 2.87 3.53 4.35; H21 2.53 3.92 2.68; C22 2.50 1.84 3.12; C23 1.73 0.69 3.50; H24 0.95 0.71 4.26; C25 2.42 -0.47 3.06; H26 2.17 -1.50 3.33; C27 3.59 -0.08 2.32; H28 4.51 -0.64 2.48; C29 3.60 1.40 2.37; H30 4.51 1.99 2.23; Al(s) 0.41 1.54 0.04; Al(s) -2.19 0.82 -0.03; Al(s) 0.84 -1.33 0.08; Al(s) 3.71 -0.75 0.19; Al(s) 3.06 2.05 0.13"}}, "notes": ["Whatever has over nine atoms other than H is in a wider cell than the rest. Each energy is taken against its own cell's clean slab."], "doubts": ["Some of these results are doubtful; see the notes after them."], "notes_on_the_results": {"doubts": ["Al(CH3CH(CH2)CH3)(EtCp)* has a ring that lies on the slab, and holds its Al by only one carbon, so it's well on the way to splitting."]}, "run_times": ["a search for a fragment's poses with the learned potential PET-MAD (174 atoms): 2,926 s on 16 vCPUs (Intel Xeon).", "a search for a step's saddles with the learned potential PET-MAD (174 atoms): 3,148 s on 16 vCPUs (Intel Xeon).", "rev-vdW-DF2 search for a saddle and its ends in our DFT code, with the learned potential PET-MAD choosing the steps, 2 runs (174 atoms): 923 to 3,561 s each on 16 vCPUs (Intel Xeon).", "rev-vdW-DF2 relaxation of a slab in our DFT code (144 atoms): 128 s on 16 vCPUs (Intel Xeon).", "rev-vdW-DF2 single point on a slab in our DFT code, with a search for lower electronic states, 2 runs (144 atoms): 99 to 707 s each on 16 vCPUs (AMD EPYC, Intel Xeon).", "r²SCAN+rVV10 single point on a slab in our DFT code, with a search for lower electronic states, 2 runs (144 to 174 atoms): 359 to 380 s each on 16 vCPUs (AMD EPYC, Intel Xeon).", "optB88-vdW single point on a slab in our DFT code, with a search for lower electronic states, 2 runs (144 to 174 atoms): 102 to 166 s each on 16 vCPUs (AMD EPYC).", "RPBE single point on a slab in our DFT code, with a search for lower electronic states, 2 runs (144 to 174 atoms): 76 to 99 s each on 16 vCPUs (AMD EPYC).", "searches for saddles and their ends with a learned potential, and not DFT (174 atoms): 30 s on one shared H100.", "a run of our DFT code that needed more memory (174 atoms): 535 s on 16 vCPUs (Intel Xeon).", "rev-vdW-DF2 single point on a slab in our DFT code, with a search for lower electronic states (174 atoms): 331 s on 32 vCPUs (AMD EPYC).", "rev-vdW-DF2 force constants of an adsorbate by finite differences in our DFT code, 5 runs (174 atoms): 1,266 to 4,790 s each on 16 vCPUs (AMD EPYC, Intel Xeon)."]}